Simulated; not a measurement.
{"conductor": "Rh (fcc)", "boundary": "Σ9 (114)[1-10] symmetric tilt boundary", "disorientation_deg": 38.9, "guest": "S", "series": ["The resistance that guests add to the Σ9 (114)[1-10] symmetric tilt boundary of Rh (fcc)", "The resistance that S adds to conductors' grain boundaries"], "method": "Landauer transmission at zero bias between two semi-infinite perfect crystals, from plane-wave PAW DFT in our DFT code, in r²SCAN, PBEsol and LAK (the meta-GGA of Lebeda, Aschebrock and Kümmel), all on one structure. The junction's potential comes from a slab of 120 atoms, with about 15 Å or more of each crystal, k-points that span 38 Å or more, a Gaussian smearing of 0.1 eV and no search for lower electronic states. Each crystal's potential comes from a bulk run of its own. The plane waves fade out smoothly around 450 eV in r²SCAN, 360 eV in PBEsol and 570 eV in LAK. The conductance per area, G, is averaged over the electrons' energies at 300 K, with the atoms at rest, and is summed over 508 inequivalent k-points in r²SCAN, which the program refined. With G₁ and G₂ the perfect crystals' ballistic conductances, the specific resistance is 1/G − (1/G₁ + 1/G₂)/2, a formula that takes the arriving electrons' directions to be randomised. 1 fΩ m² is 10⁻¹⁵ Ω m². Those sizes and methods are of the cell with 3.26 guests per nm². The clean boundary has the same cutoffs, in its own repeat.", "structure_found_by": "The clean boundary is flat, ordered and at 0 K. 1,774 trials on interatomic potentials, ranked by the learned potential PET-MAD, proposed its forms. r²SCAN relaxed the best in a periodic bicrystal, whose boundaries are about 12 Å apart, and this is the lowest that ended soundly, or the simplest that ties with it. It was then set between two perfect crystals at r²SCAN's lattice, which were held at the offset of that bicrystal's grains, and r²SCAN relaxed the 24 Å between them again, in a slab with about 7 Å or more of each. At 0.82 guests per nm², a learned potential proposed the guest's sites, r²SCAN relaxed 6 of them, and the lowest sound one was taken. Each denser cell starts from that site in a smaller repeat, with no new search, so it needn't be the lowest form at its coverage, and whether it would form wasn't calculated. Every cell was relaxed as a bicrystal with guests at one of its two boundaries, whose grains could part and slide, and then between perfect crystals as the clean one was. The guests are an ordered array, and not a random one. The dilute guest had no moment over 0.1 μB, so no cell has spin.", "tests": "On 15 ordered grain boundaries in 11 conductors, 25 Å of each crystal in the slab changed the resistance by at most 0.5%. Relaxing a region about 10 Å thicker around each of those boundaries changed its resistance by at most 2%. As a second code, SIESTA with TBtrans repeated 200 of our smaller ordered boundaries in PBEsol, on the same structures and by the same formula. Of those, 95 had a guest, and 183 were drawn at random. It gave no result on 2 more. Our DFT code's whole resistance differed from SIESTA's by a median 1.3%, and by at most 20%. In seven null tests, in which the guest was the host's own atom in a shaken supercell, the resistance came within 1.5% of the clean boundary's, and our margin for a real change is twice that. Without the refined run, what the guests add in the main method moved by a median 0.2% of the clean boundary's resistance, and by at most 3%, in 51 cells of 19 cases. A null test at copper's coherent twin was then 3.6% off, so without that run the margin is 7% at a boundary that reflects under a tenth.", "lab_check": "We found no usable measurement of what a known amount of an impurity adds to a boundary's resistance. On elemental metals' clean boundaries this method missed its lab check, as in earlier studies, since real polycrystals resisted up to several times as much.", "the_dilute_site": {"about": "In r²SCAN, PBEsol and RPBE, on r²SCAN's structures, scaled to each method's lattice, at a fixed length and at 0 K. A negative energy favours the boundary over the guest's lowest site in the bulk. In 20 tests, twice the area moved such an energy by about 0.04 eV on average (3 to 6% of the mean size), and by 0.2 eV at most. The lab check above isn't of these energies.", "sort": "in place of Rh", "distance_from_the_boundary's_plane_A": 0.78, "segregation_energy_eV": {"r²SCAN": -1.01, "PBEsol": -0.95, "RPBE": -0.87}}, "by_coverage": [{"guests_per_nm2": 0.82, "guests'_spacing_along_their_rows_and_between_those_A": [10.7, 11.3], "doubts": ["Some of these results are doubtful; see the notes after them."], "results": {"r²SCAN": {"specific_resistance_fOhm_m2": 0.458, "conductance_per_fOhm_m2": 1.137, "perfect_crystal's_ballistic_conductance_per_fOhm_m2": 2.37, "percent_of_channels_reflected": 52.1, "program's_estimate_of_the_k_sum's_error_in_the_conductance_percent": 0.8}, "PBEsol": {"specific_resistance_fOhm_m2": 0.467, "conductance_per_fOhm_m2": 1.121, "perfect_crystal's_ballistic_conductance_per_fOhm_m2": 2.35, "percent_of_channels_reflected": 52.4, "program's_estimate_of_the_k_sum's_error_in_the_conductance_percent": 0.9}, "LAK": {"specific_resistance_fOhm_m2": 0.448, "conductance_per_fOhm_m2": 1.155, "perfect_crystal's_ballistic_conductance_per_fOhm_m2": 2.39, "percent_of_channels_reflected": 51.7, "program's_estimate_of_the_k_sum's_error_in_the_conductance_percent": 0.8}}, "clean_boundary's_specific_resistance_fOhm_m2": {"r²SCAN": 0.41, "PBEsol": 0.419, "LAK": 0.399}, "added_resistance_fOhm_m2": {"r²SCAN": 0.049, "PBEsol": 0.049, "LAK": 0.049}, "added_as_percent_of_the_clean": {"r²SCAN": 12, "PBEsol": 12, "LAK": 12}, "agreement": "All 3 methods with a value have it raise the resistance, by 12%.", "in_r²SCAN": {"guest's_neighbours_within_1.25_times_its_shortest_bonds_A": {"Rh": [2.27, 2.27, 2.36, 2.36, 2.38, 2.38]}, "widening_over_the_clean_boundary_A": 0.04, "grains'_slide_from_the_start_A": 0.14, "largest_change_in_a_distance_under_3.5_A_from_the_start_A": 0.12, "guest's_Bader_charge_e": -0.33}, "notes_on_the_results": {"doubts": ["In r²SCAN and PBEsol and LAK this cell or the clean one lacks the second, refined self-consistent run, so their difference is less sure."]}}, {"guests_per_nm2": 3.26, "guests'_spacing_along_their_rows_and_between_those_A": [2.7, 11.4], "doubts": ["Some of these results are doubtful; see the notes after them."], "results": {"r²SCAN": {"specific_resistance_fOhm_m2": 0.542, "conductance_per_fOhm_m2": 1.037, "perfect_crystal's_ballistic_conductance_per_fOhm_m2": 2.37, "percent_of_channels_reflected": 56.2, "program's_estimate_of_the_k_sum's_error_in_the_conductance_percent": 0.8}, "PBEsol": {"specific_resistance_fOhm_m2": 0.545, "conductance_per_fOhm_m2": 1.031, "perfect_crystal's_ballistic_conductance_per_fOhm_m2": 2.36, "percent_of_channels_reflected": 56.2, "program's_estimate_of_the_k_sum's_error_in_the_conductance_percent": 0.9}, "LAK": {"specific_resistance_fOhm_m2": 0.54, "conductance_per_fOhm_m2": 1.043, "perfect_crystal's_ballistic_conductance_per_fOhm_m2": 2.39, "percent_of_channels_reflected": 56.3, "program's_estimate_of_the_k_sum's_error_in_the_conductance_percent": 0.9}}, "clean_boundary's_specific_resistance_fOhm_m2": {"r²SCAN": 0.41, "PBEsol": 0.419, "LAK": 0.399}, "added_resistance_fOhm_m2": {"r²SCAN": 0.133, "PBEsol": 0.126, "LAK": 0.141}, "added_as_percent_of_the_clean": {"r²SCAN": 32, "PBEsol": 30, "LAK": 35}, "agreement": "All 3 methods with a value have it raise the resistance, by 30% to 35%.", "in_r²SCAN": {"guest's_neighbours_within_1.25_times_its_shortest_bonds_A": {"Rh": [2.33, 2.33, 2.33, 2.33, 2.33, 2.33], "S": [2.69, 2.69]}, "widening_over_the_clean_boundary_A": 0.04, "grains'_slide_from_the_start_A": 0.42, "largest_change_in_a_distance_under_3.5_A_from_the_start_A": 0.39, "guest's_Bader_charge_e": -0.29}, "notes_on_the_results": {"doubts": ["From its start at the searched site the grains slid by 0.4 Å, and neighbours' distances changed by up to 0.4 Å. So the boundary has changed its form, and the added resistance includes that.", "In r²SCAN and PBEsol and LAK this cell or the clean one lacks the second, refined self-consistent run, so their difference is less sure."]}}], "the_boundary": {"about": "In r²SCAN, for the clean boundary in the periodic bicrystal. A bond joins atoms within 3.24 Å. An atom is disturbed if its neighbours lie, as a root mean square, over a tenth of the shortest bond from their places in either grain.", "lattice_constants_A": [3.801, 3.801, 3.801], "energy_J_m2": 1.258, "excess_volume_A3_per_A2": 0.16, "repeat's_area_A2": 30.6, "the_boundary's_plane_is": "a glide plane", "disturbed_atoms_per_nm2": 45.7, "net_bonds_missing_per_nm2": 6.5, "shortest_distances_A": {"bicrystal": {"Rh–Rh": 2.57}, "bulk": {"Rh–Rh": 2.69}}}, "structure_at_3.26_guests_per_nm2": {"guest's_place_among_the_atoms_between_counted_from_0": 25, "repeat_in_the_plane_A": [[2.6874, 0.0, 0.0], [0.0, 11.4019, 0.0]], "lower_crystal": {"fills_the_heights_below_A": 0.075, "vectors_A": [[-2.6874, 0.0, 0.0], [0.0, -11.4019, 0.0], [1.3437, -4.4341, 0.4479]], "atoms_A": [["Rh", 2.016, 2.846, 6.122]]}, "atoms_between_A": [["Rh", 0.672, 3.479, 0.301], ["Rh", 2.016, 10.449, 0.757], ["Rh", 0.672, 6.013, 1.186], ["Rh", 2.016, 1.581, 1.646], ["Rh", 0.672, 8.549, 2.092], ["Rh", 2.016, 4.11, 2.533], ["Rh", 0.672, 11.09, 3.001], ["Rh", 2.016, 6.646, 3.421], ["Rh", 0.672, 2.222, 3.899], ["Rh", 2.016, 9.188, 4.332], ["Rh", 0.672, 4.744, 4.761], ["Rh", 2.016, 0.32, 5.238], ["Rh", 0.672, 7.273, 5.646], ["Rh", 2.016, 2.834, 6.151], ["Rh", 0.672, 9.829, 6.574], ["Rh", 2.016, 5.355, 6.995], ["Rh", 0.672, 0.943, 7.501], ["Rh", 2.016, 7.922, 7.853], ["Rh", 0.672, 3.478, 8.363], ["Rh", 2.016, 10.461, 8.839], ["Rh", 0.672, 6.026, 9.144], ["Rh", 2.016, 1.528, 9.866], ["Rh", 0.673, 8.527, 10.044], ["Rh", 2.016, 4.324, 10.791], ["Rh", 0.673, 10.784, 11.221], ["S", 0.673, 2.545, 11.479], ["Rh", 0.673, 6.539, 11.602], ["Rh", 2.017, 8.693, 12.42], ["Rh", 2.017, 1.175, 12.8], ["Rh", 2.017, 5.618, 13.52], ["Rh", 0.673, 10.401, 13.937], ["Rh", 2.017, 3.252, 14.473], ["Rh", 0.673, 7.706, 14.689], ["Rh", 2.017, 0.779, 15.362], ["Rh", 0.673, 5.167, 15.744], ["Rh", 2.017, 9.575, 16.106], ["Rh", 0.673, 2.656, 16.675], ["Rh", 2.017, 7.079, 17.016], ["Rh", 0.673, 0.083, 17.521], ["Rh", 2.017, 4.561, 17.999], ["Rh", 0.673, 8.976, 18.373], ["Rh", 2.017, 2.009, 18.865], ["Rh", 0.673, 6.464, 19.289], ["Rh", 2.017, 10.873, 19.748], ["Rh", 0.673, 3.91, 20.214], ["Rh", 2.017, 8.351, 20.634], ["Rh", 0.673, 1.368, 21.104], ["Rh", 2.017, 5.819, 21.534], ["Rh", 0.673, 10.243, 21.991], ["Rh", 2.017, 3.274, 22.439], ["Rh", 0.673, 7.712, 22.881], ["Rh", 2.017, 0.738, 23.342], ["Rh", 0.673, 5.173, 23.774], ["Rh", 2.017, 9.607, 24.227]], "upper_crystal": {"fills_the_heights_above_A": 24.453, "vectors_A": [[2.6874, 0.0, 0.0], [0.0, 11.4019, 0.0], [-1.3437, 4.4341, 0.4479]], "atoms_A": [["Rh", 0.674, 8.972, 18.406]]}}, "run_times": ["r²SCAN relaxation between two leads, in our DFT code (86 atoms): 10 s on one H200.", "r²SCAN relaxation of a bicrystal and its third vector, in our DFT code, 2 runs (216 atoms): 97 to 1,036 s each on 32 vCPUs (AMD EPYC, AMD EPYC 9755).", "r²SCAN relaxation between two leads, in our DFT code, in which at least one calculation stopped for want of memory: 793 s on 32 vCPUs (AMD EPYC 9755).", "r²SCAN relaxation between two leads, in our DFT code (344 atoms): 77 s on one H100.", "r²SCAN transmission in our DFT code (480 atoms): 1,254 s on one H100.", "PBEsol transmission in our DFT code (480 atoms): 1,187 s on one H100.", "LAK transmission in our DFT code (480 atoms): 4,010 s on one H100.", "r²SCAN transmission in our DFT code, 2 runs (120 atoms): 892 to 1,485 s each on 32 vCPUs (AMD EPYC 9755, Intel Xeon).", "PBEsol transmission in our DFT code, 2 runs (120 atoms): 817 to 1,796 s each on 32 vCPUs (AMD EPYC 9755, Intel Xeon).", "LAK transmission in our DFT code, 2 runs (120 atoms): 1,144 to 1,845 s each on 32 vCPUs (AMD EPYC 9755).", "r²SCAN relaxation of a bicrystal and its third vector, in our DFT code, 2 runs (54 atoms): 46 to 79 s each on 16 vCPUs (AMD EPYC, Intel Xeon).", "r²SCAN relaxation between two leads, in our DFT code (86 atoms): 154 s on 32 vCPUs (AMD EPYC)."]}